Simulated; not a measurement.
{"formula": "YCu6O8", "space_group": "Fm-3m", "property": "dilute substitutional solute", "of": {"solute": "Ca"}, "method": {"name": "r²SCAN supercell, relaxed in a fixed cell and corrected for its strain", "program": "dft", "known_error": "In pure non-magnetic metals, plain r²SCAN missed 22 measured heats of solution by 0.13 eV on average and up to 0.5, 32 changes of volume by 0.6 Å³ and up to 3.8, with transition metals' the worst, and 18 bindings with a vacancy by 0.07 eV and up to 0.2, and all three heats at saturation were 0.3 to 0.7 eV too high; no compound was checked; no magnet was checked in this functional."}, "notes": ["One atom of Ca took the place of one of Y or Cu or O in a ferrimagnetic supercell of 90 atoms that repeats every 11.3 Å, and the atoms were relaxed in the fixed cell. Each of five unlike sites was calculated.", "The remaining notes are on the crystal's structure and ground state.", "Without a U, r²SCAN can turn an insulating oxide or halide with moments into a metal.", "r²SCAN can give a metal moments that are too large, or that the real one lacks, and can choose the wrong order."], "caution": "Some of these results are doubtful; see the notes after them.", "values": {"replaces": "Y", "heat_of_solution_from_its_element_eV": -4.83, "chemical_potential_of_the_replaced_atom_for_that_heat_from_its_element_eV": -8.09, "heat_of_solution_at_saturation_eV": 0.65, "change_of_volume_Å3_per_solute_atom": -4.3}, "structure": {"cell": {"a": 9.224}, "sites": [["Y", "4a", 0, 0, 0], ["Cu", "24d", 0, 0.25, 0.25], ["O", "32f", 0.1444, 0.1444, 0.1444]], "relaxed_in": "r²SCAN", "starting_structure": "a calculated one, made by putting other elements into a structure from the Materials Project or the Crystallography Open Database and relaxing it with the learned potential PET-OMat"}, "ground_state": {"method": "r²SCAN", "program": "dft", "energy_above_hull_meV_per_atom": 57, "magnetic_order": "ferrimagnetic"}, "notes_on_the_results": {"notes": ["Its heat of solution on Y is −4.83 eV, counted from fcc Ca (space group Fm-3m), so dissolving it gives off heat. By these energies the host lies above a mixture of other phases, and so can't grow in equilibrium. The conditions that those would set stand in for its growth, and of them the one that favours the solute most is taken, with a chemical potential, counted from the element at 0 K, of −8.09 eV for Y, in equilibrium with O₂ gas at 1000 K and 1 bar, solid CuO from the Materials Project and solid YCu₂O₄ from the Materials Project. The heat would be −4.20 eV on Cu, −4.00 eV on Cu, −1.94 eV on O and −1.62 eV on O, in the growth that favours each. So those differences needn't be site preferences. The Ca prefers the site of Y to that of Cu by 0.63 eV where the host is grown poorest in Y or Cu, and the site of Y to that of Cu by 0.51 eV where it is poorest in O. At saturation the heat on Y is 0.65 eV, with chemical potentials, counted from the elements at 0 K, of −5.49 eV for Ca and −8.09 eV for Y, in equilibrium with O₂ gas at 1000 K and 1 bar, solid CuO from the Materials Project, solid YCu₂O₄ from the Materials Project and solid CaCu₃O₄ from the Materials Project. The higher the heat at saturation, the less dissolves. The host lies 57 meV per atom above its competing phases of other formulas, and is taken as level with them for the chemical potentials, which is a convention: setting them by the host and some of those phases could move a heat by many times that much.", "With the Ca on Y, relaxing moves the nearest atoms: 8 O by 0.02 Å outwards. The Ca stays on the site, and as nearest neighbours has 8 O at 2.33 Å. By the cell's stress and the host's bulk modulus, each atom of Ca would shrink the crystal by 4.3 Å³, or 33% of a mean atom's volume. The Ca has next to no moment. It changes the crystal's net moment by −0.06 μB.", "On Cu the Ca would change the volume by +11.2 Å³, and has 4 O at 2.21 Å. On Cu it would change the volume by +10.9 Å³, and has 4 O at 2.21 Å. On O it would change the volume by +30.4 Å³, ends 0.98 Å off the site, and has 4 O at 2.18 to 2.43 Å. On O it would change the volume by +26.7 Å³, ends 0.82 Å off the site, and has 5 O at 2.21 to 2.62 Å.", "No site between the atoms was calculated. Each cell was relaxed again after the Ca had been pushed 0.3 Å off its place, so that no symmetry could hold it. That lowered the cell's energy by 0.03 eV for the lone Ca on Cu and 0.03 eV for the lone Ca on Cu, and the results above are for those forms. A lower form may still have been missed. Zero-point motion and the entropy of vibrations are left out.", "Only the neutral solute was calculated. The host's bands only touch or overlap slightly, so the real crystal may have a gap, and a charged solute may then cost less.", "The remaining notes are on the crystal's structure and ground state.", "In its magnetic order, a distortion strains the crystal by up to 0.5% and shifts atoms by up to 0.02 Å, which is averaged out in the structure that is given."]}, "run_times": {"this_property": ["Choice of a supercell: 2 s on 16 vCPUs (AMD EPYC).", "r²SCAN single point, 10 runs (spin-polarised): from 41 s (15 atoms, 750 k-points) to 31 min (90 atoms, 5×5×5 k-mesh) on 16 vCPUs, summing to 2.2 h.", "r²SCAN relaxation in a fixed cell, 17 runs (90 atoms, 18 k-points, spin-polarised): from 3.4 min (4 steps) to 29 min (25 steps) on 16 vCPUs (Intel Xeon), summing to 2.1 h.", "Together these used 68 vCPU-hours.", "Its runs, timed or not, include those on the perfect crystal, but not any shared ones behind its elements' energies and its competing phases."]}}